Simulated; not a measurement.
{"step": "Rh(hfac)(CO)2* → Rh(CO)2* + hfac*", "abbreviations": {"hfac": "hexafluoroacetylacetonate, C5HO2F6"}, "face": "Rh(100)", "about": "Part of a network of reactions for the thermal atomic layer deposition of Rh on itself. The slab was cut from the crystal at rev-vdW-DF2's lattice (a = 3.811 Å), and is 7.6 Å thick, with its lowest 60% of atoms held. In rev-vdW-DF2 its surface energy is 14% above that of the lowest face that was tried, (111). In rev-vdW-DF2's tests of this slab with Cl, CO and an adatom, a finer k-mesh than the energies' moved an energy of adsorption by up to 0.01 eV (0.6%), a wider cell (where the site was the same) by 0.007 eV (0.4%), and more held layers by 0.02 eV (1.1%), where the percentages are of those energies' mean size.", "method": "Plane-wave PAW DFT in our DFT code. rev-vdW-DF2 made the structures and vibrations, from starts that learned potentials proposed, and r²SCAN+rVV10, optB88-vdW and RPBE are single points on those structures. optB88-vdW is close kin to rev-vdW-DF2, so their agreement shows little, and RPBE has no dispersion, so it binds large fragments too weakly. A star marks what is adsorbed. Each fragment is alone in its cell on a clean face, where a film that grows is crowded and rough. Energies are electronic, with no zero-point energy unless they say so. The slab is Rh125, with its lowest 75 atoms held, in a cell of 1.82 nm² by 25 Å, with a dipole correction. Its k-mesh is 2×2 shifted for structures and 3×3 shifted for energies, which are extrapolated from a Gaussian smearing of 0.2 eV. Each energy had a search for lower electronic states. rev-vdW-DF2's also tested for a magnet, and the other methods have spin only where it found one. Wavenumbers are with the slab held still, so by the reduced mass the stretch of a bond to one of its atoms is too low, by up to about half where that atom is much the lighter. Reactants and products are each at their lowest found, and apart, from runs that aren't among those timed here. For a metal complex that any cycle doses, a whole silane, H2, O2, O3 and N2O, that is only among the forms in which it lands from the gas. Free molecules and solids were relaxed in rev-vdW-DF2 too, in cells and meshes of their own, and each method has one cutoff for them and the slab. Atoms count as bonded within 1.22 times the sum of their covalent radii plus 0.1 Å, and hollows of different stacking aren't told apart.", "search": "The learned potential PET-MAD began 32 scans, and refined the lowest, which it also tried at 24 other places. Another learned potential climbed from 32 copies of the lowest tops. DFT tried 1 of the lowest paths, and a lower one may exist. Moves between sites and conformers are taken to be faster than the step. One calculator jumped between all these structures, which is the likely cause of any warning on its trajectory's energy.", "known_errors": ["Against 15 barriers of small molecules on Ru, Rh, Ir and NiAl, derived from measurements (three are those of functionals that match molecular beams, one of them RPBE), the mean absolute error was 0.41 eV (46% of the mean size) in rev-vdW-DF2, 0.50 (55%) in r²SCAN+rVV10, 0.35 (39%) in optB88-vdW and 0.16 (18%) in RPBE. On average rev-vdW-DF2 put the 7 from the gas 0.56 eV (77%) too low, the 5 splittings on the surface 0.29 eV (31%) too low and the 3 recombinations 0.28 eV (22%) too high. In rev-vdW-DF2, 29 differences between them of over 0.2 eV (0.87 on average) were 58% off, and 86% had the right sign. So rev-vdW-DF2 missed our pass mark (0.2 eV and 25%, with differences under 50% off and 85% right in sign). RPBE met it. Trends between faces are barely tested. No measured case had a halogen, a precursor or a large ligand, or was on Mo or a silicide.", "In all 26 whole reactions that were checked against tabulated enthalpies (of metal halides, carbonyls and RuO₄), all four methods put the way from the gaseous precursor to the film too far uphill, by a mean 1.6 to 1.9 eV a molecule (47% to 57% of the mean size). Their spread doesn't show this error, and how it's shared among the steps is unknown.", "A random 162 steps were searched again on PET-MAD alone, about three times as hard and from another seed. In rev-vdW-DF2 its top was over 0.1 eV lower (about 14% of a typical barrier) in 24, and that much higher in 11. Only 10 of the lower ones were converged saddles that lead to the products, and those were at most 0.5 eV lower.", "As a test of the program alone, VASP made r²SCAN+rVV10 single points on the same structures for 1099 steps of smaller fragments without spin. Its barriers differed from our DFT code's by a mean 0.004 eV (0.6% of their mean size), and by at most 0.03."], "outcome": "The top is a saddle that was converged on DFT's forces, with a negative curvature along its mode. DFT relaxations from its two sides gave the structures before and after it. Those could stop at 0.05 eV/Å, so either may be a shelf and no true minimum.", "top_above_the_reactants_eV": {"rev-vdW-DF2": 0.91, "r²SCAN+rVV10": 0.93, "optB88-vdW": 0.9, "RPBE": 0.87, "range": "0.06 eV, 7% of their mean size (0.03 eV without RPBE)"}, "top_above_the_free_molecule_eV": {"rev-vdW-DF2": -3.35, "r²SCAN+rVV10": -4.27, "optB88-vdW": -3.33, "RPBE": -0.5, "range": "3.77 eV, 132% of their mean size (0.94 eV without RPBE)", "signs": "agree"}, "reaction_energy_eV": {"rev-vdW-DF2": 0.1, "r²SCAN+rVV10": 0.18, "optB88-vdW": 0.1, "RPBE": -0.17, "range": "0.35 eV, 255% of their mean size (0.08 eV without RPBE)", "signs": "differ, but only by RPBE's"}, "rates": {"about": "By transition-state theory, at kT/h over the highest in free energy of the top and the two sides, with no tunnelling, diffusion or count of equivalent paths. Where two fragments meet, a constant is per site, and is to be multiplied by both coverages. The adsorbate's atoms vibrate harmonically on a rigid slab, with imaginary modes and those under 50 cm⁻¹ raised to that, which understates the entropy of what is loosely bound.", "°C": [200, 300, 400], "forward": {"rev-vdW-DF2_zero_point_change_to_the_top_eV": -0.04, "rev-vdW-DF2_prefactor_over_the_top_at_300_°C_per_s": "1.3e+13", "log10_rate_constant_per_s": {"rev-vdW-DF2": [3.9, 5.5, 6.7], "r²SCAN+rVV10": [3.6, 5.3, 6.5], "optB88-vdW": [3.9, 5.5, 6.7], "RPBE": [4.2, 5.8, 7.0], "range": [0.6, 0.5, 0.5], "range_without_RPBE": [0.3, 0.2, 0.2]}}, "backward": {"rev-vdW-DF2_zero_point_change_to_the_top_eV": -0.02, "rev-vdW-DF2_prefactor_over_the_top_at_300_°C_per_s": "2.4e+12", "log10_rate_constant_per_s": {"rev-vdW-DF2": [4.1, 5.5, 6.6], "r²SCAN+rVV10": [4.7, 6.0, 7.0], "optB88-vdW": [4.0, 5.5, 6.6], "RPBE": [1.5, 3.5, 4.8], "range": [3.2, 2.5, 2.2], "range_without_RPBE": [0.7, 0.5, 0.4]}}, "from_the_gas": {"about": "Of an ideal gas that is trapped at every collision, and then either leaves or takes this step, on 15 sites a nm².", "collisions_per_site_and_s_at_10_Pa": [4200.0, 3800.0, 3500.0], "log10_chance_per_collision": {"rev-vdW-DF2": [0.0, 0.0, 0.0], "r²SCAN+rVV10": [0.0, 0.0, 0.0], "optB88-vdW": [0.0, 0.0, 0.0], "RPBE": [-0.7, -1.6, -2.2], "range": [0.7, 1.6, 2.2], "range_without_RPBE": [0.0, 0.0, 0.0]}}}, "in_rev-vdW-DF2": {"apart": {"Rh(hfac)(CO)2*": "Rh to 4 Rh; C to 1 Rh (×4); O to 1 Rh (×2); C to 2 Rh", "Rh(CO)2*": "Rh to 4 Rh; C to 1 Rh (×2)", "hfac*": "O to 1 Rh (×2); C to 1 Rh (×2); C to 2 Rh"}, "along_the_path": {"before": {"eV_against_the_top_on_the_structures_mesh": -0.37, "parting_Rh1–O6_Å": 2.31, "bonded": "Rh to 4 Rh; C to 2 Rh (×2); O to 1 Rh (×2); C to 1 Rh (×2)"}, "top": {"eV_against_the_top_on_the_structures_mesh": 0.0, "parting_Rh1–O6_Å": 2.82, "bonded": "Rh to 4 Rh; C to 2 Rh; O to 1 Rh; C to 1 Rh (×3); O to 2 Rh"}, "after": {"eV_against_the_top_on_the_structures_mesh": 0.0, "parting_Rh1–O6_Å": 2.95, "bonded": "Rh to 4 Rh; C to 2 Rh; O to 2 Rh (×2); C to 1 Rh (×3)"}}, "at_the_top": {"bonds_to_the_slab_Å": {"Rh1–Rh(s)": [2.6, 2.66, 2.69, 2.79], "C2–Rh(s)": [2.07, 2.12], "O6–Rh(s)": [2.05], "C7–Rh(s)": [2.21], "C8–Rh(s)": [2.11], "C10–Rh(s)": [2.21], "O11–Rh(s)": [2.1, 2.29]}, "own_bonds_Å": {"Rh1–C2": 2.03, "C2–O3": 1.2, "Rh1–C4": 1.86, "C4–O5": 1.15, "O6–C7": 1.38, "C7–C8": 1.47, "C8–C10": 1.46, "C10–O11": 1.35, "C10–C12": 1.54, "C12–F13": 1.35, "C12–F14": 1.35, "C12–F15": 1.36, "C7–C16": 1.54, "C16–F17": 1.35, "C16–F18": 1.36, "C16–F19": 1.36}, "bader_charge_e": -1.35, "bader_charges_e": {"Rh1": 0.33, "C2": 0.69, "O3": -1.07, "C4": 0.97, "O5": -1.09, "O6": -0.96, "C7": 0.5, "C8": -0.09, "C10": 0.55, "O11": -0.98, "C12": 1.75, "F13": -0.61, "F14": -0.64, "F15": -0.64, "C16": 1.74, "F17": -0.64, "F18": -0.65, "F19": -0.61}, "work_function_eV": {"clean": 5.37, "with_it": 5.67}, "d_band_centre_of_the_bonded_atoms_when_clean_eV": -1.69, "largest_move_of_a_slab_atom_Å": 0.17, "wavenumbers_cm-1": "2 43 45 50 54 56 67 78 83 97 107 130 142 150 172 177 183 222 251 277 301 308 342 360 364 391 392 419 439 452 459 460 487 511 546 561 599 625 670 715 765 790 869 958 985 1058 1072 1092 1094 1150 1173 1189 1232 1374 1634 1991 3056", "structure_Å": "Rh1 0.00 0.00 1.90; C2 2.00 0.14 1.60; O3 2.91 0.15 2.39; C4 -0.21 -1.40 3.11; O5 -0.30 -2.32 3.80; O6 -2.18 1.79 1.74; C7 -2.10 3.14 1.95; C8 -3.39 3.84 2.09; H9 -3.33 4.78 2.66; C10 -4.73 3.30 1.98; O11 -5.06 2.01 1.70; C12 -5.72 3.92 2.98; F13 -5.49 3.41 4.21; F14 -5.60 5.27 3.07; F15 -7.02 3.64 2.68; C16 -1.14 3.46 3.11; F17 -0.94 4.79 3.25; F18 0.07 2.87 2.97; F19 -1.66 3.01 4.29; Rh(s) -1.16 1.46 -0.01; Rh(s) -1.24 -1.29 0.01; Rh(s) 1.53 1.45 0.07; Rh(s) 1.53 -1.27 0.10; Rh(s) -1.30 4.09 0.12; Rh(s) -4.00 4.24 0.12; Rh(s) -6.59 1.48 0.09; Rh(s) -3.86 1.38 0.09"}}, "notes": ["Whatever has over nine atoms other than H is in a wider cell than the rest. Each energy is taken against its own cell's clean slab."], "doubts": ["Some of these results are doubtful; see the notes after them."], "notes_on_the_results": {"doubts": ["On a rigid slab the saddle has no imaginary mode, so its lowest one is left out of the rates."]}, "run_times": ["a search for a fragment's poses with the learned potential PET-MAD (144 atoms): 3,567 s on 16 vCPUs (Intel Xeon).", "a search for a step's saddles with the learned potential PET-MAD (144 atoms): 1,685 s on 16 vCPUs (Intel Xeon).", "rev-vdW-DF2 search for a saddle and its ends in our DFT code, with the learned potential PET-MAD choosing the steps (144 atoms): 2,479 s on 16 vCPUs (Intel Xeon).", "rev-vdW-DF2 relaxation of a slab in our DFT code (125 atoms): 209 s on 16 vCPUs (Intel Xeon).", "a run of our DFT code that needed more memory, 2 runs (125 to 144 atoms): 285 to 912 s each on 16 vCPUs (AMD EPYC, Intel Xeon).", "rev-vdW-DF2 single point on a slab in our DFT code, with a search for lower electronic states, 2 runs (125 to 144 atoms): 1,073 to 1,275 s each on 32 vCPUs (Intel Xeon).", "r²SCAN+rVV10 single point on a slab in our DFT code, with a search for lower electronic states, 2 runs (125 to 144 atoms): 561 to 1,229 s each on 16 vCPUs (Intel Xeon).", "optB88-vdW single point on a slab in our DFT code, with a search for lower electronic states, 2 runs (125 to 144 atoms): 151 to 198 s each on 16 vCPUs (AMD EPYC).", "RPBE single point on a slab in our DFT code, with a search for lower electronic states, 2 runs (125 to 144 atoms): 149 to 285 s each on 16 vCPUs (AMD EPYC, Intel Xeon).", "rev-vdW-DF2 single point on a slab in our DFT code, with a search for lower electronic states (125 atoms): 210 s on 16 vCPUs (Intel Xeon).", "searches for saddles and their ends with a learned potential, and not DFT (144 atoms): 33 s on one shared H100.", "rev-vdW-DF2 force constants of an adsorbate by finite differences in our DFT code, 4 runs (144 atoms): 1,451 to 2,285 s each on 16 vCPUs (AMD EPYC, Intel Xeon)."]}